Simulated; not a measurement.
{"formula": "Mg3HgCl8", "space_group": "R-3m", "property": "Bader charges", "method": {"name": "r²SCAN+rVV10, with Bader's analysis of the density", "program": "our DFT code", "known_error": "In our tests on over 100 crystals, our DFT code's and VASP's mean charges of an element differed by 0.01 e in the median, and by about 0.3 e at most, in perchlorates, where our DFT code's match a calculation with all the electrons."}, "notes": ["Sites are numbered by element in the order of the structure's list, and are given only where an element's atoms differ by 0.05 e or more.", "A Bader charge is not an oxidation state: in a salt it's usually smaller, and in an alloy it also counts how the atoms share the space.", "Our own script averages the atoms' charges, and gives any maximum of the density on a bond between two like atoms of a non-metal or metalloid to those atoms.", "The values leave out spin–orbit coupling.", "The remaining notes are on the crystal's structure and ground state.", "The gap of a halide in r²SCAN+rVV10 is typically 25 to 35% too narrow, by our tests."], "structure": {"cell": {"a": 7.403, "c": 17.526}, "sites": [["Mg", "9d", 0.5, 0, 0.5], ["Hg", "3b", 0, 0, 0.5], ["Cl", "6c", 0, 0, 0.2446], ["Cl", "18h", 0.1576, 0.8424, 0.0867]], "relaxed_in": "r²SCAN+rVV10", "starting_structure": "a calculated one from the Alexandria database"}, "values": {"mean_charges_e": {"Mg": 1.74, "Hg": 0.94, "Cl": -0.77}, "charges_of_unlike_sites_e": {"Cl1": -0.87, "Cl2": -0.74}, "mean_basin_volumes_Å3": {"Mg": 5.5, "Hg": 19.0, "Cl": 30.0}}, "ground_state": {"method": "r²SCAN+rVV10", "program": "our DFT code", "energy_above_hull_meV_per_atom": 22, "magnetic_order": "none"}, "notes_on_the_results": {"notes": ["The remaining notes are on the crystal's structure and ground state.", "The crystal's relaxation began in space group C2/m with 12 atoms in the primitive cell, and ended within 0.03 Å of the higher symmetry of space group R-3m."]}, "run_times": {"this_property": ["Our DFT code, r²SCAN+rVV10 single point with Bader charges (12 atoms, 5×5×5 k-mesh): 8 s on 16 vCPUs (Intel Xeon)."]}}